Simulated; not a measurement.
{"formula": "PbCrSn2Cl8", "space_group": "P-1", "property": "refractive index and optical absorption", "method": {"name": "r²SCAN+U+rVV10 by independent particles, moved to HSE06's gap, without excitons, local fields, phonons or spin–orbit coupling", "program": "dft", "known_error": "We have no test on magnets, and in our tests on 54 other crystals with direct gaps over 1.2 eV, it missed the refractive index measured below the gap by 3% on average."}, "notes": ["In a magnet one shift for all transitions is crude, and those within an ion's own shell, which colour many such crystals, are missing. If p, d or f levels of Pb form a band edge, spin–orbit coupling mixes them, which can brighten a weak or forbidden transition, though not one that parity forbids, and can shrink the spread between polarisations.", "Spin–orbit coupling, which is left out, narrows the band gap by an estimated 0.07 eV, and may move the onsets by as much.", "The onsets share the error of HSE06's gap. In our tests on 44 magnetic insulators of 3d metals, HSE06 missed the measured gap, mostly an edge of absorption, by 0.7 eV on average, and was usually too wide.", "The remaining notes are on the crystal's structure and ground state.", "In our tests on five chlorides and bromides, the gap in r²SCAN with a U was up to 1.5 eV too narrow.", "r²SCAN+U+rVV10 can choose the wrong magnetic order, or give one to a crystal that really has none."], "caution": "Some of these results are doubtful; see the notes after them.", "values": {"refractive_index_at_long_wavelengths": 1.99, "electronic_permittivity": 3.97, "refractive_index_at_589_nm": 2.05, "refractive_index_at_589_nm_by_polarisation": {"at 28° from a": 2.01, "at 39° from b": 2.06, "at 35° from c": 2.1}, "birefringence_at_long_wavelengths": 0.086, "birefringence_at_589_nm": 0.09, "abbe_number": 22, "onset_of_direct_absorption_at_1_per_μm_eV": 3.67, "onset_above_band_gap_eV": 0.83, "onset_of_direct_absorption_at_10_per_μm_eV": 4.84, "direct_absorption_at_589_nm_per_μm": 0, "efficiency_of_an_ideal_solar_cell_0.5_μm_thick_by_direct_absorption_percent": 0.8}, "structure": {"cell": {"a": 5.916, "b": 6.733, "c": 8.445, "alpha": 88.43, "beta": 89.56, "gamma": 87.51}, "sites": [["Pb", "1a", 0, 0, 0], ["Cr", "1b", 0, 0, 0.5], ["Sn", "2i", 0.5305, 0.4929, 0.7331], ["Cl", "2i", 0.2135, 0.8277, 0.7127], ["Cl", "2i", 0.2581, 0.8974, 0.2917], ["Cl", "2i", 0.2475, 0.3428, 0.5431], ["Cl", "2i", 0.2669, 0.3347, 0.9607]], "relaxed_in": "r²SCAN+U+rVV10 (U = 1 eV on Cr)", "starting_structure": "a calculated one from the Alexandria database"}, "ground_state": {"method": "r²SCAN+U+rVV10", "program": "dft", "energy_above_hull_meV_per_atom": 70, "magnetic_order": "antiferromagnetic"}, "notes_on_the_results": {"notes": ["Every transition is moved up by 1.42 eV, which makes the least direct gap 3.00 eV, as in HSE06. The band gap in HSE06 is 2.84 eV, and without phonons nothing is absorbed between the two.", "The transition across r²SCAN+U+rVV10's least direct gap is forbidden or nearly so: its Kane energy 2|p|²/m is under 0.01 eV. The first transition at that point whose mean Kane energy is 1 eV or more lies 2.56 eV higher.", "Direct absorption that is under 1 per μm, but can still matter in a thick piece, begins at the least direct gap of 3.00 eV.", "Some polarisation reaches 1 per μm at 3.06 eV, but from 3.11 to 3.63 eV none does, and only at 4.01 eV do they all. The first polarisation lies at 42° from a and the last at 45° from c, 86° apart. In between, the strongest absorption falls back to 0.00 per μm, at 3.32 eV.", "Up to 10 eV, the mean ε₂, smoothed by 0.1 eV, has a peak of 6.3 at 7.2 eV.", "Sunlight (AM1.5G) offers 2.8 mA/cm² above the band gap of 2.84 eV, of which a film 500 nm thick on a mirror, with no reflection at its front, absorbs 0.4 by direct transitions. With only the radiative loss of a perfect absorber with that gap, a film's efficiency would be 0.8%.", "A weaker band lies below the main absorption, and the onset at 1 per μm may be either's."]}, "run_times": {"this_property": ["HSE06 single point with band energies (24 atoms, 12 k-points, bands at 6 k-points, spin-polarised): 59 s on 32 vCPUs (Intel Xeon).", "r²SCAN+U+rVV10 single point with independent-particle optics (24 atoms, 60 k-points, 241 bands, k·p interpolation between the k-points, spin-polarised): 5.3 min on 16 vCPUs (Intel Xeon).", "r²SCAN+U+rVV10 single point with independent-particle optics (24 atoms, 60 k-points, 1 k-point for the optics, 54 empty bands, spin-polarised): 2.3 min on 16 vCPUs (Intel Xeon).", "Together these used 2.5 vCPU-hours."]}}